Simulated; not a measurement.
{"formula": "HfSnO4", "space_group": "Cmmm", "property": "point defect", "of": {"defect": "interstitial Hf"}, "method": {"name": "DD-RSH-CAM supercell at one k-point, with the atoms held where r²SCAN left them after a search in PBEsol, and corrected for its size", "program": "VASP 6.6.1, with our DFT code for the band gap and the permittivities, and pydefect 0.10.1 for the correction", "known_error": "This sort of defect wasn't checked systematically, but donors' levels deeper than 0.1 eV were 0.4 eV from measured ones on average, and anion vacancies' 0.2 eV."}, "notes": ["Charges from +4 to +2 were calculated, in a supercell of 72 atoms whose images lie 9.6 Å apart. There, at one mean-value k-point, away from Γ, VASP relaxed eight defect structures with PBEsol, and then, with r²SCAN, the best at each charge that the defect held. A relaxation stops, often at its first step in the second functional, once it is predicted to gain under 4 meV more in the first or 8 meV in the second, and that gain is counted. One that runs out of steps may have up to 50 meV left. The size correction (after Kumagai and Oba) uses a static permittivity of 14.2 to 17.7 by axis.", "Only its likeliest places were calculated, so a lower one may have been missed. Only the nearest neighbours are listed, so longer bonds may be left out.", "The remaining notes are on the crystal's structure and ground state.", "The gap in r²SCAN is typically 20 to 30% too narrow, by our tests."], "structure": {"cell": {"a": 6.779, "b": 6.831, "c": 3.201}, "sites": [["Hf", "2a", 0, 0, 0], ["Sn", "2c", 0.5, 0, 0.5], ["O", "4h", 0.1957, 0, 0.5], ["O", "4i", 0, 0.3062, 0]], "relaxed_in": "r²SCAN", "starting_structure": "a calculated one, made by putting other elements into a structure from the Materials Project or the Crystallography Open Database and relaxing it with the learned potential PET-OMat"}, "values": {"host_band_gap_eV": 5.41, "stable_charges": null, "transition_levels": [{"charges": "+4/+2", "above_valence_band_eV": 3.55, "below_conduction_band_eV": 1.86}, {"charges": "+2/+1", "above_valence_band_eV": null, "below_conduction_band_eV": null}, {"charges": "+1/0", "above_valence_band_eV": null, "below_conduction_band_eV": null}]}, "ground_state": {"method": "r²SCAN", "program": "our DFT code", "energy_above_hull_meV_per_atom": 26, "magnetic_order": "none"}, "notes_on_the_results": {"notes": ["VASP then ran DD-RSH-CAM on three of the defect's structures and on the perfect cell, with the atoms held. Those are the states that were stable in r²SCAN or might become so, with any other spin that lay lowest in PBEsol but that neither of the two could hold, and the hybrid hasn't tested any other charge. The valence-band top is the perfect cell's highest level, moved by r²SCAN's step from its k-point to the true top, and the gap of 5.4 eV is DD-RSH-CAM's by our DFT code. These values leave out spin–orbit coupling, which hardly changes the ground state's gap. DD-RSH-CAM's share of exact exchange falls from 100% at short range to 24% at long range, which is the inverse of the crystal's electronic permittivity, and is half way between at 0.3 Å. Where a band edge is made of d levels whose shell isn't full, DD-RSH-CAM's gap can be far too wide: by 1 to 3 eV in the monoxides from MnO to NiO (Liu et al., 2020, J. Phys.: Condens. Matter 32, 015502). In our tests it is 0.7 eV too wide in TiO₂, whose shell is empty, and in LiCoO₂, whose cobalt has no moment, it is 6.5 eV where HSE06 gives 4.2.", "The study in r²SCAN has these doubts. No charge more negative than +2 was calculated. The defect may rearrange again to take more carriers, so which of those are stable isn't known. The hybrid ran only on its structures, so a level beside a charge of +1 and 0 isn't settled here either.", "As the Fermi level rises through the gap, the defect's charge seems to go from +4 to +2, then +1, then 0. (+4/+2) lies 3.55 eV above the valence-band top and 1.86 eV below the conduction-band bottom. It takes more than one electron at once (negative U), and there the charge +3 lies 0.14 eV higher. (+2/+1) is shallow: no supercell had that charge, and a hydrogen-like model with a calculated band mass of 0.37 free-electron masses binds it by roughly 0.075 eV. (+1/0) is shallow: no supercell had that charge, and a hydrogen-like model with a calculated band mass of 0.37 free-electron masses binds it by roughly 0.019 eV. No negative state was found to be stable in the gap.", "Counting from the valence-band top, the study from r²SCAN's energies, in HSE06's gap of 4.1 eV, has (+4/+2) at 2.65 eV; (+2/+1) shallow, about 0.075 eV from the conduction-band bottom by a hydrogen-like model; (+1/0) shallow, about 0.019 eV from the conduction-band bottom by a hydrogen-like model. That puts (+4/+2) 1.47 eV below HSE06's conduction-band bottom. Not all of that study's levels are settled.", "At a charge of +4, it has 6 O at 1.99 to 2.09 Å. At a charge of +2, it has 6 O at 1.96 to 2.39 Å, and one Sn atom has moved 0.7 Å away from it.", "Where Hf has a partly filled d or f shell, its levels are less sure, since its structures and spins come from semilocal functionals, and a hybrid too can misplace such a shell. No run was made at a charge of +1 and 0, so a deeper state there isn't ruled out. No run was made at a negative charge, since the search stops where PBEsol shows no level of the defect's own for more electrons, so such a state isn't ruled out. No search was made for a distortion that traps its electron on the host's atoms, and one so light is taken to stay free."]}, "run_times": {"this_property": ["Our DFT code, r²SCAN DFPT permittivity and Born charges with their ground state (6 atoms, 128 k-points, further k-points of its own for the field's response): 17 s on 4 vCPUs (Intel Xeon Platinum 8488C).", "Our DFT code, RPA@r²SCAN dielectric matrix at one q-point with its ground state (6 atoms, 8 k-points, 665 empty bands, 150 eV screening cutoff): 9 s on 4 vCPUs (AMD EPYC).", "Our DFT code, DD-RSH-CAM single point (6 atoms, 64 k-points): 15 s on 16 vCPUs (AMD EPYC).", "Our DFT code, r²SCAN single point (6 atoms, 128 k-points): 15 s on 4 vCPUs (AMD EPYC 7R43).", "Our DFT code, HSE06 single point (6 atoms, 64 k-points): 5 s on 16 vCPUs (AMD EPYC).", "Our DFT code, r²SCAN single point with band energies (6 atoms, 250 k-points, bands at 4 k-points): 7 s on 4 vCPUs (Intel Xeon Platinum 8488C).", "Our DFT code, r²SCAN DFPT Γ-point phonons, permittivity and Born charges with their ground state (6 atoms, 128 k-points, further k-points of its own for the field's response): 26 s on 4 vCPUs (Intel Xeon 6975P-C).", "pydefect, finite-size charge corrections, 14 runs: 2 to 3 s each on 4 vCPUs, summing to 34 s.", "Its runs, timed or not, include those on the perfect crystal, and the semilocal search for the defect's structures."]}}